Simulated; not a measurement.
{"formula": "Ag3AsS4", "space_group": "Pmn2_1", "property": "Raman spectrum", "method": {"name": "harmonic modes at Γ, from force constants, Born charges and Raman tensors by perturbation theory in r²SCAN, with Placzek's formula for a powder's areas at 532 nm and 300 K, off resonance", "program": "The DFT code, with our own scripts for the modes, their symmetries and their areas", "known_error": "In our tests on 40 insulators, half of 110 measured Raman lines were met within 1.4%, and nine in ten within 7%; the line of largest area was the one that is measured strongest in 8 of 10 crystals (whose spectra we took from memory), and no efficiency was set against a measured one."}, "notes": ["Strongest means of largest area. Widths aren't calculated, and a narrow line may stand taller.", "Only a few kinds of bond are examined in naming a mode's motion, so it may also stretch others.", "The remaining notes are on the crystal's structure and ground state.", "r²SCAN puts Cu's and Ag's filled d levels too high, so such a compound's gap is typically 0.6 to 1.1 eV too narrow, and can close."], "caution": "Some of these results are doubtful; see the notes after them.", "structure": {"cell": {"a": 7.817, "b": 6.987, "c": 6.615}, "sites": [["Ag", "2a", 0, 0.1495, 0], ["Ag", "4b", 0.2327, 0.3096, 0.46], ["As", "2a", 0, 0.8143, 0.4792], ["S", "2a", 0, 0.1029, 0.6101], ["S", "2a", 0, 0.8132, 0.1485], ["S", "4b", 0.2294, 0.6592, 0.5839]], "relaxed_in": "r²SCAN", "starting_structure": "a measured one from the Crystallography Open Database"}, "values": {"lines_allowed_by_symmetry": 45, "strongest_line_cm-1": 349, "strongest_line_percent_of_area": 62, "strongest_line_efficiency_1e-9_per_cm_per_sr": 30000, "total_efficiency_1e-9_per_cm_per_sr": 48000, "lines": [{"frequency_cm-1": 25, "symmetry": "A1", "area_percent_of_strongest": null, "kinetic_energy_and_motion": "Ag 88%"}, {"frequency_cm-1": 26, "symmetry": "B1", "area_percent_of_strongest": null, "kinetic_energy_and_motion": "Ag 88%"}, {"frequency_cm-1": 28, "symmetry": "B2", "area_percent_of_strongest": null, "kinetic_energy_and_motion": "Ag 89%"}, {"frequency_cm-1": 28, "symmetry": "A2", "area_percent_of_strongest": null, "kinetic_energy_and_motion": "Ag 84%"}, {"frequency_cm-1": 31, "symmetry": "A2", "area_percent_of_strongest": null, "kinetic_energy_and_motion": "Ag 82%, S 15%"}, {"frequency_cm-1": 42, "symmetry": "A1", "area_percent_of_strongest": null, "kinetic_energy_and_motion": "Ag 89%"}, {"frequency_cm-1": 44, "symmetry": "A2", "area_percent_of_strongest": null, "kinetic_energy_and_motion": "Ag 92%"}, {"frequency_cm-1": 50, "symmetry": "B1", "area_percent_of_strongest": null, "kinetic_energy_and_motion": "Ag 89%"}, {"frequency_cm-1": 56, "symmetry": "B2", "area_percent_of_strongest": "<1", "kinetic_energy_and_motion": "Ag 76%"}, {"frequency_cm-1": 59, "symmetry": "A1", "area_percent_of_strongest": 4, "kinetic_energy_and_motion": "Ag 87%"}, {"frequency_cm-1": 59, "symmetry": "B2", "area_percent_of_strongest": "<1", "kinetic_energy_and_motion": "Ag 90%"}, {"frequency_cm-1": 63, "symmetry": "B1", "area_percent_of_strongest": "<1", "kinetic_energy_and_motion": "Ag 85%"}, {"frequency_cm-1": 67, "symmetry": "A1", "area_percent_of_strongest": "<1", "kinetic_energy_and_motion": "Ag 82%"}, {"frequency_cm-1": 68, "symmetry": "A2", "area_percent_of_strongest": 1, "kinetic_energy_and_motion": "Ag 86%"}, {"frequency_cm-1": 78, "symmetry": "B2", "area_percent_of_strongest": "<1", "kinetic_energy_and_motion": "Ag 98%"}, {"frequency_cm-1": 108, "symmetry": "B1", "area_percent_of_strongest": "<1", "kinetic_energy_and_motion": "Ag 48%, S 27%, As 25%"}, {"frequency_cm-1": 115, "symmetry": "B2", "area_percent_of_strongest": "<1", "kinetic_energy_and_motion": "Ag 37%, As 33%, S 31%"}, {"frequency_cm-1": 119, "symmetry": "A1", "area_percent_of_strongest": "<1", "kinetic_energy_and_motion": "As 38%, Ag 32%, S 30%; shifts AsS₄ groups"}, {"frequency_cm-1": 121, "symmetry": "A2", "area_percent_of_strongest": "<1", "kinetic_energy_and_motion": "As 48%, S 31%, Ag 21%; shifts AsS₄ groups"}, {"frequency_cm-1": 140, "symmetry": "B2", "area_percent_of_strongest": "<1", "kinetic_energy_and_motion": "As 45%, S 33%, Ag 22%; shifts AsS₄ groups"}, {"frequency_cm-1": 142, "symmetry": "A1", "area_percent_of_strongest": "<1", "kinetic_energy_and_motion": "As 42%, Ag 35%, S 24%"}, {"frequency_cm-1": 175, "symmetry": "A2", "area_percent_of_strongest": 3, "kinetic_energy_and_motion": "S 85%; turns AsS₄ groups"}, {"frequency_cm-1": 189, "symmetry": "A1", "area_percent_of_strongest": 2, "kinetic_energy_and_motion": "S 89%; turns AsS₄ groups"}, {"frequency_cm-1": 194, "symmetry": "A2", "area_percent_of_strongest": "<1", "kinetic_energy_and_motion": "S 92%; turns AsS₄ groups"}, {"frequency_cm-1": 195, "symmetry": "B1", "area_percent_of_strongest": "<1", "kinetic_energy_and_motion": "S 86%; turns AsS₄ groups"}, {"frequency_cm-1": 205, "symmetry": "B2", "area_percent_of_strongest": "<1", "kinetic_energy_and_motion": "S 83%; turns AsS₄ groups"}, {"frequency_cm-1": 215, "symmetry": "B1", "area_percent_of_strongest": "<1", "kinetic_energy_and_motion": "S 95%; turns AsS₄ groups"}, {"frequency_cm-1": 222, "symmetry": "B1", "area_percent_of_strongest": 3, "kinetic_energy_and_motion": "S 86%; bends AsS₄ groups"}, {"frequency_cm-1": 225, "symmetry": "A1", "area_percent_of_strongest": 7, "kinetic_energy_and_motion": "S 91%; bends AsS₄ groups"}, {"frequency_cm-1": 230, "symmetry": "B2", "area_percent_of_strongest": 3, "kinetic_energy_and_motion": "S 92%; bends AsS₄ groups"}, {"frequency_cm-1": 233, "symmetry": "B2", "area_percent_of_strongest": 2, "kinetic_energy_and_motion": "S 86%; bends AsS₄ groups"}, {"frequency_cm-1": 237, "symmetry": "A1", "area_percent_of_strongest": 8, "kinetic_energy_and_motion": "S 87%; bends AsS₄ groups"}, {"frequency_cm-1": 241, "symmetry": "A2", "area_percent_of_strongest": 1, "kinetic_energy_and_motion": "S 91%; bends AsS₄ groups"}, {"frequency_cm-1": 251, "symmetry": "A2", "area_percent_of_strongest": 6, "kinetic_energy_and_motion": "S 90%; bends AsS₄ groups"}, {"frequency_cm-1": 253, "symmetry": "A1", "area_percent_of_strongest": 5, "kinetic_energy_and_motion": "S 87%; bends AsS₄ groups"}, {"frequency_cm-1": 255, "symmetry": "B1", "area_percent_of_strongest": 4, "kinetic_energy_and_motion": "S 88%; bends AsS₄ groups"}, {"frequency_cm-1": 259, "symmetry": "B2", "area_percent_of_strongest": "<1", "kinetic_energy_and_motion": "S 93%; bends AsS₄ groups"}, {"frequency_cm-1": 346, "symmetry": "B2", "area_percent_of_strongest": "<1", "kinetic_energy_and_motion": "S 100%; stretches As–S symmetrically"}, {"frequency_cm-1": 349, "symmetry": "A1", "area_percent_of_strongest": 100, "kinetic_energy_and_motion": "S 100%; stretches As–S symmetrically"}, {"frequency_cm-1": 358, "symmetry": "B1", "area_percent_of_strongest": "<1", "kinetic_energy_and_motion": "S 66%, As 34%; stretches As–S antisymmetrically"}, {"frequency_cm-1": 369, "symmetry": "A2", "area_percent_of_strongest": 1, "kinetic_energy_and_motion": "S 65%, As 34%; stretches As–S antisymmetrically"}, {"frequency_cm-1": 370, "symmetry": "A1", "area_percent_of_strongest": 1, "kinetic_energy_and_motion": "S 67%, As 33%; stretches As–S antisymmetrically"}, {"frequency_cm-1": 373, "symmetry": "A1", "area_percent_of_strongest": 1, "kinetic_energy_and_motion": "S 68%, As 32%; stretches As–S antisymmetrically"}, {"frequency_cm-1": 375, "symmetry": "B2", "area_percent_of_strongest": "<1", "kinetic_energy_and_motion": "S 66%, As 34%; stretches As–S antisymmetrically"}, {"frequency_cm-1": 384, "symmetry": "B2", "area_percent_of_strongest": "<1", "kinetic_energy_and_motion": "S 63%, As 37%; stretches As–S antisymmetrically"}], "optical_modes_by_where_symmetry_allows_them": {"Raman": "10A2", "Raman and infrared": "13A1 + 9B1 + 13B2"}, "mean_electronic_permittivity": 7.45}, "ground_state": {"method": "r²SCAN", "program": "dft", "energy_above_hull_meV_per_atom": 0, "magnetic_order": "none"}, "notes_on_the_results": {"notes": ["Its lines under 50 cm⁻¹ aren't counted among the strongest, in the shares or in the efficiencies. They lie close to the laser's own line, and their areas go nearly as the inverse square of an unsure frequency. As calculated, and in percent of the strongest line above 50 cm⁻¹, those areas are 7 at 25, under 1 at 26, 2 at 28, under 1 at 28, 1 at 31, 1 at 42, 2 at 44 and under 1 at 50 cm⁻¹.", "In the vibration at 349 cm⁻¹, with the largest move of an atom taken as 0.1 Å, the first-order changes of length include +0.08 to +0.11 Å for As–S (2.19 to 2.21 Å long) and −0.05 to −0.03 Å for Ag–S (2.51 to 2.60 Å long, and changing most at 2.60).", "For the three strongest lines above 50 cm⁻¹, the sites with at least 15% of the kinetic energy are: S3 (46%), S1 (31%) and S2 (23%) in the A1 line at 349 cm⁻¹; S1 (77%) in the A1 line at 237 cm⁻¹; S3 (83%) in the A1 line at 225 cm⁻¹. An element's sites are numbered in the structure's order.", "With a least direct gap of only 0.85 eV in r²SCAN, the Raman strengths are rough, and in our test a gap of 1.2 eV gave ZnO the wrong strongest line. They grow fast as a gap narrows, so any error in the gap shows in them, and a laser of 2.33 eV that is near the real gap, or above it, gives other strengths, by resonance.", "Polar modes are given at their transverse frequencies, with only the Raman area that is scattered within about 15 cm⁻¹ of those. Their longitudinal and oblique waves scatter at other frequencies, up to 393 cm⁻¹, and are left out of the lines, the total and the shares.", "In its harmonic spectrum, by frozen waves, a mode at Γ or on the zone's boundary is too soft, beside the calculation's noise, to be sure of its frequency or that it's real."]}, "run_times": {"this_property": ["r²SCAN DFPT Γ-point phonons, permittivity and Born charges with their ground state (16 atoms, 72 k-points, 294-point k-mesh for the density and further k-points of its own for the field's response): 5.4 min on 16 vCPUs (AMD EPYC).", "r²SCAN DFPT Raman tensors and χ⁽²⁾ with their ground state (16 atoms, 48 k-points, 448-point k-mesh for the density and further k-points of its own for the field's response): 23 min on 16 vCPUs (AMD EPYC).", "Together these used 7.6 vCPU-hours."]}}